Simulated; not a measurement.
{"formula": "KNaMnBr4", "space_group": "P2_1/m", "property": "magnetic ground state among collinear orders", "method": {"name": "r²SCAN+U+rVV10 (U = 1.7 eV on Mn)", "program": "dft", "known_error": "On oxides and halides with a U in our tests, it told rightly whether a magnet has a net moment or is an antiferromagnet in 158 of 184, missed measured ordered moments by 0.3 μB on average, and gave an order to 10 of 11 that really have none. Its competing phases and elements may have used any of our builds. Put on one zero, their energies agreed within 0.13 meV per atom in nine of ten, but about one magnetic run in fifty ended in another state."}, "notes": ["The moments are spins alone, and a site's is that within a sphere whose radius is about 0.4 of its atom's shortest bond.", "In our tests on five chlorides and bromides, the gap in r²SCAN with a U was up to 1.5 eV too narrow."], "caution": "Some of these results are doubtful; see the notes after them.", "values": {"magnetic_order": "antiferromagnetic", "kind_of_order_is_decided_in_this_method": true, "net_moment_μB_per_formula_unit": 0.0, "site_moments_μB": {"Mn": [4.39, -4.39]}, "list_of_orders": [{"order": "the ground state's order (spins opposed in all of the Mn–Mn pairs at 5.48 Å, none at 6.32 Å, none at 6.77 Å and all at 7.10 Å)", "energy_meV_per_magnetic_atom": -1.0}, {"order": "spins opposed in half of the Mn–Mn pairs at 5.48 Å, half at 6.32 Å, half at 6.77 Å and all at 7.10 Å", "energy_meV_per_magnetic_atom": -1.0}, {"order": "spins opposed in all of the Mn–Mn pairs at 5.48 Å, none at 6.32 Å, all at 6.77 Å and all at 7.10 Å", "energy_meV_per_magnetic_atom": -1.0}, {"order": "spins opposed in half of the Mn–Mn pairs at 5.48 Å, half at 6.32 Å, half at 6.77 Å and none at 7.10 Å", "energy_meV_per_magnetic_atom": -0.9}, {"order": "parallel spins", "energy_meV_per_magnetic_atom": 0}]}, "structure": {"cell": {"a": 7.1, "b": 7.355, "c": 8.654, "beta": 106.62}, "sites": [["K", "2e", 0.2274, 0.25, 0.0516], ["Na", "2e", 0.2225, 0.25, 0.5585], ["Mn", "2e", 0.7615, 0.25, 0.6747], ["Br", "2e", 0.5354, 0.25, 0.3977], ["Br", "2e", 0.5698, 0.25, 0.8742], ["Br", "4f", -0.0078, 0.4944, 0.271]], "relaxed_in": "r²SCAN+U+rVV10 (U = 1.7 eV on Mn)", "starting_structure": "a calculated one from the Alexandria database"}, "ground_state": {"method": "r²SCAN+U+rVV10", "program": "dft", "energy_above_hull_meV_per_atom": 64}, "notes_on_the_results": {"notes": ["By their coarse meshes of k-points, the list's energies can be several meV off.", "Spins are opposed in all of the Mn–Mn pairs at 5.48 Å and in none at 6.32 Å. The spins form (100) layers 3.2 to 3.6 Å apart, two up and two down.", "This is the lowest state found from ten collinear starts. The list's distances and energies, per Mn, are from rougher runs with fewer k-points, on the structure relaxed from parallel spins. With the full k-points, and relaxed only where that promised a gain, this state lies 1.0 meV per Mn below parallel spins. Relaxing this order promised next to no gain, so its structure is the one to which the parallel start relaxed. The list leaves out further states, from −0.8 up."]}}